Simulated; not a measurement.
{"formula": "Zr2Pt9Ga", "space_group": "P4/mmm", "property": "Bader charges", "method": {"name": "r²SCAN, with Bader's analysis of the density", "program": "our DFT code", "known_error": "In our tests on over 100 crystals, our DFT code's and VASP's mean charges of an element differed by 0.01 e in the median, and by about 0.3 e at most, in perchlorates, where our DFT code's match a calculation with all the electrons."}, "notes": ["Sites are numbered by element in the order of the structure's list, and are given only where an element's atoms differ by 0.05 e or more.", "A Bader charge is not an oxidation state: in a salt it's usually smaller, and in an alloy it also counts how the atoms share the space.", "Our own script averages the atoms' charges, and gives any maximum of the density on a bond between two like atoms of a non-metal or metalloid to those atoms.", "Electrons between the atoms, as in an electride, count as an atom's unless the density has a maximum there.", "The values leave out spin–orbit coupling."], "values": {"mean_charges_e": {"Zr": 1.96, "Pt": -0.54, "Ga": 0.95}, "charges_of_unlike_sites_e": {"Pt1": -0.36, "Pt2": -0.63, "Pt3": -0.63, "Pt4": -0.5}, "mean_basin_volumes_Å3": {"Zr": 11.3, "Pt": 17.4, "Ga": 10.8}}, "structure": {"cell": {"a": 3.994, "c": 11.911}, "sites": [["Zr", "2g", 0, 0, 0.3284], ["Pt", "1c", 0.5, 0.5, 0], ["Pt", "2e", 0, 0.5, 0.5], ["Pt", "2h", 0.5, 0.5, 0.331], ["Pt", "4i", 0, 0.5, 0.1627], ["Ga", "1a", 0, 0, 0]], "relaxed_in": "r²SCAN", "starting_structure": "a calculated one from the Alexandria database"}, "ground_state": {"method": "r²SCAN", "program": "our DFT code", "energy_above_hull_meV_per_atom": 0, "magnetic_order": "none"}, "run_times": {"this_property": ["Our DFT code, r²SCAN single point with Bader charges (12 atoms, 486 k-points): 37 s on 4 vCPUs (AMD EPYC)."]}}